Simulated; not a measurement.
{"series": "Guests making the same hops into vacancies of amorphous Ta₃₆Si₁₄N₅₀, in which only the guest changes", "guest": "B", "host": "amorphous Ta₃₆Si₁₄N₅₀", "what": "One B atom on a site of Ta, hopping into a vacancy of that site's element beside it. A real glass needn't diffuse by vacancies, which can close up, above all when it's warm.", "method": "Plane-wave PAW DFT in our DFT code, in neutral cells at the host's own lattice, with a Gaussian smearing of 0.1 eV and no vibrational terms. r²SCAN relaxed the atoms to about 0.025 eV/Å, and ran climbing-image elastic bands to 0.06, at the one k-point (¼, ¼, ¼) and without the program's default test that a top has only one unstable direction. Its energies are single points with a search for lower electronic states, on a shifted 2×2×2 mesh, with a smooth cutoff centred on 510 eV, and are extrapolated to no smearing. PBEsol and RPBE have the same structures, scaled to the host's volume in that functional, with no relaxation or search of their own, so a very low barrier can come out negative. They start from r²SCAN's state, or for a foreign guest from V to Ni afresh, with a moment on it.", "search": "The learned potential PET-MAD-S 1.6 tried 24 random vacancies, each with up to three of its nearest like atoms. 20 stayed open at both ends of a hop with a barrier, and each took its easiest such hop. r²SCAN ran 12 of them for the host's own atom, and these are among those that it confirmed. So they aren't a fair sample of all its sites, and probably favour that atom over a guest. A guest starts from that atom's band. The potential also relaxed three bowed paths for it, and r²SCAN ran the lowest that went another way, if that was about as low. Other neighbours' hops, and the vacancy's way back round the guest, weren't tried.", "definitions": "The substitution energy is that of exchanging a host atom for the guest, with both elements as reservoirs. It and the binding count from any lower state to which the host relaxed once its atom was put back (host_settled_by_eV). A vacancy's formation energy is against its own element too. The binding is positive where the guest makes the vacancy cheaper to form. The barrier is the path's top over its start. The activation over the host's own atom is the guest's barrier, less that atom's on the same hop and less the binding. An element's reference is its crystal, relaxed in each functional: α-rhombohedral B; body-centred cubic Ta. A rate is (kT/h) exp(−barrier/kT), with that prefactor assumed, for a guest that is already at the start. It ignores the hop back, and so is no rate of diffusion. Neighbours lie within 0.45 Å of the sum of the two covalent radii. Charges and volumes are Bader's, and are null where the program warned of unstable basins at or beside the guest, and for Be, whose charges proved erratic. Moments are Hirshfeld's, and in a host that is otherwise no magnet a small one on the cell alone may be an artefact. atoms_near lists those within 3.6 Å of the guest, by their x, y and z from it in Å. band is at the one k-point, and gives each image's distance of the guest from its start in Å, and its energy in eV. Of the other bands, an unfinished one was usually stopped as too high, so its top is no saddle, and one to no well ends under 0.05 eV below its top. band's_warnings are the program's own codes. estimated_change_at_a_relaxed_volume_eV comes from the pressures and the bulk modulus, and isn't included in any value.", "lab_check": "This sort of host hasn't been checked. In metallic glasses, changes between guests in the main method's mean activation over the host's own atom missed those in measured activation energies of diffusion by 105% of their size.", "known_errors": "Sites differ, and one guest's barriers in one host scatter by a median 60% of their mean. A missed path leaves a barrier too high. Twice as many bowed paths from another seed moved 48 barriers by a mean of 0.000 eV (0.0% of their mean size). Going from the one k-point to the mesh moved 1309 barriers of voids and vacancies by a mean of 0.05 eV (5% of their mean size), and a 3×3×3 mesh then moved 16 voids' barriers by a mean of 0.02 eV (1% of their mean size). VASP's r²SCAN, on the same structures, differed from 23 barriers by a mean of 0.005 eV (0.5% of their mean size). The test of a top's order left 13 voids' barriers unchanged, 12 of them in metallic glasses. Three more, in trial cells of nitrides, gave no comparison, as the repeat found a lower start. No larger cell was tried.", "the_host": {"cells": "3 periodic cells with no surface, chosen from four or five for a low energy and no strong Bragg peak, though so small a cell can be partly ordered or demixed. Learned potentials quenched them from the melt (NEP89, under 1 GPa, at about 500 K/ps; PET-MAD-S 1.6 at about 200 K/ps), with springs to keep hot anions from pairing. The learned PET-MAD-S 1.6 annealed each briefly and kept whichever of 320 or more local disturbances, swaps of unlike atoms among them, lowered it, and r²SCAN relaxed it to about zero stress. Such a glass can still settle further, and a deposited film can be more porous, less pure or crystalline.", "atoms_in_a_cell": {"N": 56, "Si": 16, "Ta": 40}, "in_r²SCAN_without_spin": {"density_g_cm3": 10.23, "one_cell's_rough_bulk_modulus_GPa": 190, "states_at_the_Fermi_level_per_eV_and_atom": 0.2}}, "over_the_hops": {"on_Ta_sites": {"substitution_energy_eV": {"count": 1, "mean": {"r²SCAN": 1.44, "PBEsol": 1.53, "RPBE": 1.21}, "methods'_agreement_beyond_0.05_eV": {"on_each_member's_sign": {"agree": 1, "disagree": 0}}}, "binding_to_the_vacancy_eV": null, "barrier_eV": {"count": 1, "mean": {"r²SCAN": 0.71, "PBEsol": 0.67, "RPBE": 0.62}, "methods'_agreement_beyond_0.05_eV": {"on_each_member's_sign": {"agree": 1, "disagree": 0}}}, "activation_over_the_host's_own_atom_eV": null}}, "hops": [{"hop": 1, "cell": 2, "between_sites_of": "Ta", "no_binding": "The guest's places with and without the vacancy are 1.5 Å apart, so the difference between two sites might count as binding.", "barrier_eV": {"r²SCAN": 0.71, "PBEsol": 0.67, "RPBE": 0.62}, "end_over_start_eV": {"r²SCAN": -0.21, "PBEsol": -0.41, "RPBE": -0.33}, "substitution_energy_eV": {"r²SCAN": 1.44, "PBEsol": 1.53, "RPBE": 1.21}, "barrier_of_the_host's_own_atom_eV": {"r²SCAN": 1.01, "PBEsol": 0.99, "RPBE": 1.01}, "vacancy's_formation_energy_with_no_guest_eV": {"r²SCAN": 2.25, "PBEsol": 2.56, "RPBE": 1.8}, "log10_of_the_hop's_rate_per_s": {"100 °C": {"r²SCAN": 3.3, "PBEsol": 3.8, "RPBE": 4.5, "spread": 1.2}, "400 °C": {"r²SCAN": 7.8, "PBEsol": 8.1, "RPBE": 8.5, "spread": 0.7}}, "in_r²SCAN": {"with_no_vacancy": {"distance_from_the_site_Å": 0.9, "neighbours": {"N": {"count": 3, "shortest_Å": 1.47, "mean_Å": 1.49}, "Ta": {"count": 3, "shortest_Å": 2.4, "mean_Å": 2.74}}, "charge_e": 2.19, "volume_Å³": 2.3, "moment_μB": 0.0}, "at_the_start": {"neighbours": {"N": {"count": 3, "shortest_Å": 1.46, "mean_Å": 1.49}, "Ta": {"count": 1, "shortest_Å": 2.94, "mean_Å": 2.94}}, "charge_e": 2.29, "volume_Å³": 2.0, "moment_μB": 0.0, "atoms_near": "N -0.71 1.18 0.47; N 1.21 -0.63 0.54; N -0.64 -0.74 -1.17; Si 0.83 -2.35 0.50; N -0.54 -2.22 1.52; Ta -2.72 0.90 0.67; N -0.27 2.03 -2.19; Ta -1.75 0.77 -2.31; Si -0.84 2.94 0.84; Ta -2.42 -1.81 -1.02; N 1.75 -0.27 -2.67; Ta 0.33 -1.58 -2.85; N 0.98 -2.91 -1.14; Ta 3.00 -0.17 1.35; Ta 2.49 2.36 0.51; N 2.09 1.17 2.58"}, "at_the_top": {"neighbours": {"N": {"count": 2, "shortest_Å": 1.39, "mean_Å": 1.39}}, "charge_e": 2.22, "volume_Å³": 2.6, "moment_μB": 0.0, "atoms_near": "N -0.88 1.07 0.06; N 1.20 -0.61 -0.32; N -0.69 -2.02 0.43; Si 0.71 -2.29 -0.57; N -1.02 -0.89 -2.42; N 2.03 1.14 1.55; N -0.32 0.29 3.02; Ta -2.92 0.85 -0.34; Si -1.02 2.94 -0.06; Ta 3.12 -0.20 0.35; Ta 2.36 2.32 -0.50; N 0.68 3.36 -0.24; Si 1.10 1.20 3.04; Ta -2.21 0.61 2.60; Ta -2.75 -2.14 0.83"}, "moving_most_across_the_top": "the guest", "at_the_end": {"neighbours": {"N": {"count": 3, "shortest_Å": 1.47, "mean_Å": 1.5}, "Si": {"count": 1, "shortest_Å": 2.32, "mean_Å": 2.32}, "Ta": {"count": 1, "shortest_Å": 2.96, "mean_Å": 2.96}}, "charge_e": 2.25, "volume_Å³": 2.2, "moment_μB": 0.0}, "jump_Å": 2.38, "neighbours_left_behind": 3, "other_atoms_that_moved_over_1_Å": ["N 1.3"], "band": [[0.0, 0.0], [0.7, 0.46], [1.0, 0.68], [1.4, -0.08], [1.6, -0.07], [2.2, 0.25], [2.4, -0.29]], "band's_warnings": ["neb_end_point"], "other_bands'_tops_eV": ["0.82"], "moved_with_spin": false, "rise_in_the_cell's_pressure_from_start_to_top_GPa": 0.24, "estimated_change_at_a_relaxed_volume_eV": {"barrier": 0.01}}, "notes_on_the_results": {"doubts": ["At the end, a host atom lies over 1 Å from its place in the hop of the host's own atom."]}}], "run_times": ["r²SCAN relaxations and elastic bands in our DFT code, for a hop into a vacancy (111 atoms): 35 s on one H200.", "searches for lower electronic states, and single points in r²SCAN, PBEsol and RPBE, in our DFT code, 3 runs (111 to 112 atoms): 42 to 115 s each on one H200.", "a search for paths on the learned potential PET-MAD-S 1.6 (111 atoms): 531 s on 4 vCPUs (Intel Xeon).", "r²SCAN relaxations and elastic bands in our DFT code, for a hop into a vacancy (111 atoms): 2,088 s on 16 vCPUs (Intel Xeon 6975P-C).", "searches for lower electronic states, and single points in r²SCAN, PBEsol and RPBE, in our DFT code, 3 runs (111 to 112 atoms): 36 to 140 s each on one H100.", "r²SCAN relaxations in our DFT code, of a guest on the host's site (112 atoms): 463 s on 8 vCPUs (Intel Xeon).", "r²SCAN relaxation of an element's crystal in our DFT code, 2 runs (1 to 12 atoms): 8 to 11 s each on 8 vCPUs (AMD EPYC).", "PBEsol relaxation of an element's crystal in our DFT code, 2 runs (1 to 12 atoms): 7 to 8 s each on 8 vCPUs (AMD EPYC).", "RPBE relaxation of an element's crystal in our DFT code, 2 runs (1 to 12 atoms): 7 to 9 s each on 8 vCPUs (AMD EPYC)."]}